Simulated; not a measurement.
{"property": "formation energy and charge levels of a defect in a 2D semiconductor or insulator", "host": "monolayer GeSe (puckered)", "formula": "GeSe", "defect": "Br on a site of Se", "symbol": "Br_Se", "series": ["Atoms on a site of Se, in monolayer GeSe, with what is put in changing", "Monolayers with Br on the site of an anion, with the host changing"], "method": "Plane-wave PAW DFT in our DFT code, on a free-standing monolayer that repeats only in its plane, with no symmetry and no vibrations. r²SCAN+rVV10 made 78 rough relaxations in a cell of 48 sites at one k-point, from different sites, remade bonds, random moves and net spins, and from the lowest neutral shapes among 120 relaxations in a learned potential. The search had no starts from the learned potential PET-MAD. In 3,051 other cases its starts gave a neutral form over 0.1 eV (4% of a typical gap) below the other first starts' in 1.0%, and such a form of another defect in 2.4%. That test covered only neutral states. r²SCAN+rVV10 relaxed the lowest few at each charge in the main cell of 100 sites at Γ, and HSE06, which has no dispersion here, relaxed the lowest few of those, and each charge's shape at the next. r²SCAN+rVV10 also tried HSE06's lowest. rev-vdW-DF2 relaxed only r²SCAN+rVV10's lowest, or failing that HSE06's. Each of these three functionals has its own lattice, which is held. Forces were brought under 0.025 eV/Å. The charges from −2 to +2 were tried. The screened hybrid is a single point on HSE06's structure. It is r²SCAN with a share of exact exchange that follows the sheet's calculated screening, from 8% at short range to 100% at long range. Spin–orbit coupling is only in the values that name it, which are single points with any moment along the normal. Each listed charge's lowest state in the main cell was tested by our DFT code's search for lower electronic states. A charged cell is corrected to a lone defect by our own form of the dielectric-slab correction (after Komsa and others, Phys. Rev. X 4, 031044), with r²SCAN+rVV10's static polarisabilities and the far atoms' potentials.", "lab_check_and_known_error": "This kind missed its lab check for levels, sites and ionisation energies, and passed it for the type of doping. The levels were measured by tunnelling in Mo and W dichalcogenides on substrates, while these sheets are free, and are themselves uncertain by 0.1 to 0.35 eV. With spin–orbit shifts added, HSE06's one-electron levels missed 21 measured depths by 0.30 eV on average (14% of the gap, against a mark of 10%), mostly by being shallower, and ordered 87% of clearly different pairs rightly. Its charge transition levels missed 12 by 0.29 eV (15%), the screened hybrid's by 0.27 (14%), and both ordered only 55% rightly. HSE06 had the measured type of doping in 24 of 26 cases, and the site, shape or spin in 10 of 14, some of them measured on thicker crystals, and two hosts' ionisation energies missed by 3% on average. Before doubtful measurements were set aside those were 25 of 29, 10 of 15 and, for three hosts, 6%. No formation energy was checked against a measurement. In r²SCAN+rVV10, and mostly in Mo and W dichalcogenides, a cell about twice as large moved formation energies and levels by 0.02 eV on average (under 1% of the mean energy or gap), though a shallow carrier's can move by 0.2. In that functional VASP repeated 49 formation energies to 0.02 eV on average (0.7% of their mean size), and 99 levels to under 0.01 eV (0.3% of the gap). In 59 cases from across this kind, a search with three times the starts found an HSE06 state that was over 0.1 eV lower (4% of a typical gap) at 10 of 195 charges, by up to 0.85 eV, though at none in a Mo or W dichalcogenide.", "definitions": "A defect counts as named while its guests stay near their sites and no other atom leaves its own by most of a bond. Other defects of the same atoms, such as swaps, weren't searched in full. Charge transition levels are thermodynamic, between the lowest shapes and spins found at each charge, and include the weakly screened energy of charging a sheet in vacuum. Of the band gaps, only the screened hybrid's and G₀W₀'s have that energy too, so a level just beyond another method's edge (a negative depth) can be inside a free sheet's gap. The screened hybrid's depths can be a few tenths of an eV too large, as its gap is mostly wider than G₀W₀'s and lacks spin–orbit coupling. A substrate or a dielectric would narrow the gap, and make donors and acceptors shallower. A carrier spreads over the cell if its mean weight on the outer half of the atoms is over 60% of that on all. A charge that is only such a carrier isn't counted, and a method that doesn't hold a charge has no value for its levels. A defect that is positive at mid-gap acts as a donor, and one that is negative as an acceptor, while a neutral one may still be a deep trap. There two charges are given where a level lies within 0.1 eV, and a neutral defect's spread carrier counts as given up. The screening length is 2π times the in-plane polarisability. One-electron levels are Kohn–Sham eigenvalues above that method's valence band, aligned by the far atoms with no charge correction. They're among the ten bands on either side of the last filled one, less those that spread over the cell. Without spin or spin–orbit coupling each holds two electrons. HSE06's solid reservoirs have r²SCAN+rVV10's cells, which are scaled to its own minimum unless they hold layers, chains or molecules. In a limit that is rich in one of the host's elements, the monolayer sets the other's, and no further compound is considered. A method in which the monolayer is unstable against its elements has no such limits. Heights count from the bent sheet, and nearest atoms are in Å from the defect's middle, with z along the normal. Moments are Hirshfeld's. A small v is a vacancy.", "notes": ["Br_Se(0) ended with another shape in rev-vdW-DF2 than it started with.", "Br_Se(-1) ended with another shape in rev-vdW-DF2 than it started with.", "At the charge +2, r²SCAN+rVV10 didn't hold a further hole at the defect.", "In r²SCAN+rVV10 the level to the charge -2 lies well inside the conduction band, and isn't listed."], "host_values": {"lattice_constants_Å": {"HSE06": [3.798, 4.605], "r²SCAN+rVV10": [3.765, 4.633], "rev-vdW-DF2": [3.96, 4.285]}, "bonds_in_HSE06_Å": {"Ge–Se": [2.52, 2.57]}, "band_gap_eV": {"HSE06": 1.91, "screened hybrid": 2.65, "r²SCAN+rVV10": 1.61, "rev-vdW-DF2": 1.19, "r²SCAN+rVV10 with spin–orbit coupling": 1.57, "G₀W₀ from r²SCAN, on HSE06's structure": 2.65}, "valence_band_from_the_vacuum_eV": {"HSE06": -5.12, "screened hybrid": -5.51, "r²SCAN+rVV10": -4.99, "rev-vdW-DF2": -4.71, "r²SCAN+rVV10 with spin–orbit coupling": -4.97}, "static_screening_length_in_r²SCAN+rVV10_Å": 46.0, "carriers_trapped_by_the_perfect_sheet": {"about": "In the same cells and methods, the sheet with no defect was searched for a pair of holes or of electrons that traps itself, from joined atoms and broken bonds, and in HSE06 for a single carrier, from a few distortions. A positive depth means that they are lower trapped than in the band, and a negative one that the state is metastable. No barrier to trapping was calculated, and none of this was checked against a measurement.", "states": [{"carriers": "an electron", "structure_in_HSE06": "No bond is made or broken. The largest moment is 0.23 μB, on Ge.", "transition": "(0/-1)", "below_the_conduction_band_eV": {"HSE06": -0.34, "screened hybrid": 0.04}}, {"carriers": "two electrons", "structure_in_HSE06": "Of the host's atoms, these have drawn together: Ge–Ge from 3.94 to 2.61 Å, Ge–Se from 3.45 to 2.61 Å and Ge–Se from 3.45 to 2.74 Å. Of the host's atoms, these have drawn apart: Ge–Se from 2.57 to 3.12 Å, Ge–Se from 2.57 to 3.16 Å and Ge–Se from 2.57 to 3.47 Å. The sheet bends by 0.3 Å across the cell.", "transition": "(0/-2)", "below_the_conduction_band_eV": {"HSE06": -0.17, "screened hybrid": 0.22, "r²SCAN+rVV10": -0.33}}]}, "formation_energy_eV_per_formula_unit": {"HSE06": -0.36, "r²SCAN+rVV10": -0.17, "rev-vdW-DF2": -0.29}}, "formation_energy_when_neutral_eV": {"from solid Br (Cmce) and solid Se (P3_121)": {"HSE06": 0.93, "r²SCAN+rVV10": 0.92, "rev-vdW-DF2": 0.9}, "on the two limits": "They are lower bounds, since a guest's own compounds with the host's elements may form first, which can raise them by several eV.", "Ge-rich, with Br from solid Br (Cmce)": {"HSE06": 0.57, "r²SCAN+rVV10": 0.75, "rev-vdW-DF2": 0.61}, "Se-rich, with Br from solid Br (Cmce)": {"HSE06": 0.93, "r²SCAN+rVV10": 0.92, "rev-vdW-DF2": 0.9}}, "charge_with_the_Fermi_level_at_mid_gap": {"HSE06": "+1 or 0", "screened hybrid": "+1 or 0", "r²SCAN+rVV10": "+1 or 0", "rev-vdW-DF2": "+1"}, "charges_stable_within_the_gap": {"HSE06": [1, 0, -1], "screened hybrid": [1, 0, -1]}, "charge_transition_levels": [{"transition": "(+1/0)", "from_the_vacuum_eV": {"HSE06": -4.07, "screened hybrid": -4.18, "r²SCAN+rVV10": -4.2, "rev-vdW-DF2": -3.88, "r²SCAN+rVV10 with spin–orbit coupling": -4.21}, "above_the_valence_band_eV": {"HSE06": 1.05, "screened hybrid": 1.34, "r²SCAN+rVV10": 0.79, "rev-vdW-DF2": 0.84, "r²SCAN+rVV10 with spin–orbit coupling": 0.76}, "below_the_conduction_band_eV": {"HSE06": 0.86, "screened hybrid": 1.32, "r²SCAN+rVV10": 0.82, "rev-vdW-DF2": 0.35, "r²SCAN+rVV10 with spin–orbit coupling": 0.8}}, {"transition": "(0/-1)", "caution": "Some of these results are doubtful; see the notes after them.", "from_the_vacuum_eV": {"HSE06": -4.0, "screened hybrid": -4.02, "r²SCAN+rVV10": -4.02, "rev-vdW-DF2": -4.06, "r²SCAN+rVV10 with spin–orbit coupling": -4.02}, "above_the_valence_band_eV": {"HSE06": 1.11, "screened hybrid": 1.49, "r²SCAN+rVV10": 0.97, "rev-vdW-DF2": 0.66, "r²SCAN+rVV10 with spin–orbit coupling": 0.95}, "below_the_conduction_band_eV": {"HSE06": 0.8, "screened hybrid": 1.16, "r²SCAN+rVV10": 0.64, "rev-vdW-DF2": 0.53, "r²SCAN+rVV10 with spin–orbit coupling": 0.62}, "notes_on_the_results": {"caution": ["At the charge -1 the same atoms were 0.5 eV lower as another defect, in r²SCAN+rVV10's rough search, which isn't counted."]}}], "agreement_of_the_methods": "HSE06, r²SCAN+rVV10 and rev-vdW-DF2 agree on the sign of the formation energy from the elements, and span 0.03 eV, or 3% of the largest. HSE06, screened hybrid, r²SCAN+rVV10 and rev-vdW-DF2 agree on its charge at mid-gap, though a level lies close to there. From the vacuum, the 4 functionals' (+1/0) levels span 0.32 eV, or 17% of HSE06's gap. From the vacuum, the 4 functionals' (0/-1) levels span 0.06 eV, or 3% of HSE06's gap.", "states": [{"charge": 1, "method": "HSE06", "net_spin_μB": 0, "structure": "One Br lies 0.07 Å outwards and 0.14 Å sideways from a site of Se, with 3 Ge at 2.63 and 2.87 (×2) Å.", "Bader_charges_e": ["Br -0.54"], "one_electron_levels_in_the_gap_eV": {"HSE06": [], "r²SCAN+rVV10 with spin–orbit coupling": []}, "charge_correction_eV": 0.58, "nearest_atoms": ["Br 0.00 0.00 1.22", "Ge 0.00 -0.73 -1.31", "Ge -2.12 1.93 1.20", "Ge 2.12 1.93 1.19", "Ge 1.90 -3.04 1.36", "Ge -1.90 -3.04 1.36", "Se 1.89 -2.37 -1.10", "Se -1.90 -2.37 -1.10", "Se 3.83 0.06 1.16", "Se -3.83 0.05 1.16", "Se 1.90 2.23 -1.26", "Se -1.90 2.23 -1.26"]}, {"charge": 0, "method": "HSE06", "net_spin_μB": 1, "structure": "One Ge lies 0.77 Å inwards and 0.74 Å sideways from a site of Ge, with 2 Se at 2.53 and 2.57 Å and 1 Ge at 2.74 Å. One Br lies 1.42 Å outwards and 0.55 Å sideways from a site of Se, with 1 Ge at 2.48 Å. From it, that site's other neighbours are 1 Ge at 4.11 Å. Those two sites are 2.57 Å apart. The sheet bends by 0.4 Å across the cell.", "largest_moments_μB": ["Ge 0.41", "Ge 0.32"], "Bader_charges_e": ["Ge +0.62", "Br -0.57"], "one_electron_levels_in_the_gap_eV": {"HSE06": ["1.10: down, empty, 79% on Ge, 19% on Se"], "r²SCAN+rVV10 with spin–orbit coupling": ["0.02: filled", "0.77: empty"]}, "nearest_atoms": ["Ge 1.12 0.78 0.53", "Br -0.83 -0.37 2.78", "Ge -0.08 -0.96 -1.22", "Ge -2.49 1.34 2.06", "Se 3.37 -0.41 0.91", "Se 1.61 2.07 -1.58", "Se -2.07 1.64 -0.49", "Se -2.03 -2.45 -0.74", "Se 3.48 4.16 1.08", "Se -0.22 4.21 1.19", "Ge 1.63 -3.29 1.19", "Ge -2.12 -3.37 1.63", "Ge -0.46 3.54 -1.23", "Se -4.27 -0.43 1.56", "Ge 5.26 1.35 1.12", "Ge 3.53 -1.10 -1.50"], "next_states_found": [{"higher_by_eV": {"HSE06": 0.15}, "net_spin_μB": 1, "structure": "One Br lies 0.56 Å outwards and 0.30 Å sideways from a site of Se, with 2 Ge at 2.64 Å. From it, that site's other neighbours are 1 Ge at 3.67 Å."}, {"higher_by_eV": {"HSE06": 0.29}, "net_spin_μB": 1, "structure": "One Br lies 0.12 Å outwards and 0.13 Å sideways from a site of Se, with 1 Ge at 2.57 Å. From it, that site's other neighbours are 2 Ge at 3.04 Å."}]}, {"charge": -1, "method": "HSE06", "net_spin_μB": 0, "structure": "One Ge lies 0.57 Å inwards and 0.88 Å sideways from a site of Ge, with 2 Se at 2.59 and 2.62 Å and 1 Ge at 2.72 Å. One Br lies 1.69 Å outwards and 0.72 Å sideways from a site of Se, with 1 Ge at 2.46 Å. From it, that site's other neighbours are 1 Ge at 4.47 Å. Those two sites are 2.57 Å apart. The sheet bends by 0.5 Å across the cell.", "Bader_charges_e": ["Ge +0.43", "Br -0.58"], "one_electron_levels_in_the_gap_eV": {"HSE06": ["0.54: filled, 80% on Ge, 19% on Se"], "r²SCAN+rVV10 with spin–orbit coupling": ["0.60 (×2): filled"]}, "charge_correction_eV": 0.65, "nearest_atoms": ["Ge 1.15 0.67 0.82", "Br -0.94 -0.31 3.15", "Ge 0.01 -0.76 -1.19", "Ge -2.52 1.36 2.28", "Se 1.65 1.98 -1.36", "Se 3.48 -0.53 1.00", "Se -1.99 1.64 -0.25", "Se -1.95 -2.42 -0.62", "Ge 1.66 -3.12 1.03", "Se 3.56 4.21 1.16", "Se -0.15 4.28 1.30", "Ge -2.05 -3.36 1.69", "Ge 5.29 1.27 1.23", "Se -4.25 -0.43 1.66", "Ge -0.37 3.47 -1.09", "Ge 3.62 -1.06 -1.44"], "next_states_found": [{"higher_by_eV": {"HSE06": 0.06}, "net_spin_μB": 0, "structure": "One Br lies 0.98 Å outwards and 0.79 Å sideways from a site of Se, with 2 Ge at 2.66 Å. From it, that site's other neighbours are 1 Ge at 3.43 Å. Of the host's atoms, these have drawn apart: Ge–Se from 2.57 to 3.33 Å (×2). The sheet bends by 0.3 Å across the cell."}]}], "lowest_neutral_shapes_of_the_search": [{"method": "r²SCAN+rVV10, roughly, in the small cell", "above_the_lowest_eV": 0.0, "net_spin_μB": 1, "structure": "One Br lies 0.50 Å outwards and 0.26 Å sideways from a site of Se, with 2 Ge at 2.63 Å. From it, that site's other neighbours are 1 Ge at 3.60 Å."}, {"method": "r²SCAN+rVV10, roughly, in the small cell", "above_the_lowest_eV": 0.0, "net_spin_μB": 1, "structure": "One Ge lies 0.97 Å inwards and 0.88 Å sideways from a site of Ge, with 2 Se at 2.53 and 2.56 Å and 1 Ge at 2.70 Å. One Br lies 1.29 Å outwards and 0.47 Å sideways from a site of Se, with 1 Ge at 2.50 Å. From it, that site's other neighbours are 1 Ge at 4.15 Å. Those two sites are 2.56 Å apart. The sheet bends by 0.3 Å across the cell."}, {"method": "r²SCAN+rVV10, roughly, in the small cell", "above_the_lowest_eV": 0.09, "net_spin_μB": 1, "structure": "One Br lies 0.10 Å sideways from a site of Se, with 2 Ge at 2.61 and 2.67 Å. From it, that site's other neighbours are 1 Ge at 3.34 Å."}, {"method": "r²SCAN+rVV10, roughly, in the small cell", "above_the_lowest_eV": 0.14, "net_spin_μB": 1, "structure": "One Ge lies 0.72 Å inwards and 0.22 Å sideways from a site of Se, with 1 Br at 2.42 Å, 1 Se at 2.56 Å and 2 Ge at 2.65 and 2.68 Å. One Br lies 1.55 Å outwards and 0.83 Å sideways from a site of Se, with 1 Ge at 2.42 Å. A site of Ge is empty, and around it Se–Se is 3.44 Å, against 3.77 Å in the perfect sheet. Those two sites are 2.53 Å apart. The sheet bends by 0.3 Å across the cell."}], "run_times": ["r²SCAN+rVV10 single point in our DFT code (48 atoms): 20 s on 4 vCPUs (AMD EPYC).", "r²SCAN+rVV10 rough relaxations of the search, up to eight in turn, in our DFT code, 16 runs (48 atoms): 140 to 2,461 s each on 4 vCPUs (AMD EPYC 9755).", "relaxations with a learned potential, and not DFT (48 atoms): 8 s on one shared H100.", "r²SCAN+rVV10 single point in our DFT code, 5 runs (100 atoms): 39 to 192 s each on 16 vCPUs (AMD EPYC, AMD EPYC 9755).", "r²SCAN+rVV10 relaxation in our DFT code, 12 runs (100 atoms): 162 to 1,201 s each on 16 vCPUs (AMD EPYC 9755, Intel Xeon 6975P-C).", "HSE06 single point in our DFT code (100 atoms): 10 s on one H200.", "HSE06 relaxation in our DFT code, 10 runs (100 atoms): 16 to 35 s each on one H100.", "HSE06 search for a lower electronic state in our DFT code, 4 runs (100 atoms): 30 to 45 s each on one H100.", "r²SCAN+rVV10 search for a lower electronic state in our DFT code, 3 runs (100 atoms): 275 to 315 s each on 16 vCPUs (AMD EPYC 9755).", "screened hybrid single point in our DFT code (100 atoms): 30 s on one H200.", "screened hybrid single point with a search for a lower electronic state in our DFT code, 3 runs (100 atoms): 44 to 100 s each on one H100.", "rev-vdW-DF2 single point in our DFT code (100 atoms): 35 s on 16 vCPUs (AMD EPYC).", "rev-vdW-DF2 relaxation with a search for a lower electronic state in our DFT code, 3 runs (100 atoms): 102 to 355 s each on 16 vCPUs (AMD EPYC 9755, Intel Xeon 6975P-C).", "r²SCAN+rVV10 spin–orbit single point in our DFT code (100 atoms): 13 s on one H200.", "r²SCAN+rVV10 spin–orbit single point with a search for a lower electronic state in our DFT code, 3 runs (100 atoms): 15 to 34 s each on one H100."]}